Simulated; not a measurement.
{"formula": "Ni(NO3)2", "space_group": "Pmn2_1", "property": "relaxed structure and formation energy", "method": {"name": "r²SCAN+U (U = 2.4 eV on Ni)", "program": "dft", "known_error": "On oxides and halides with a U in our tests, it missed measured formation enthalpies by 0.03 eV per atom and volumes by 1% on average. Its competing phases and elements may have used any of our builds. Put on one zero, their energies agreed within 0.13 meV per atom in nine of ten, but about one magnetic run in fifty ended in another state."}, "notes": ["The hull is built from a list of measured and predicted phases of these elements, in the same method. Most of those were relaxed by a learned potential and then loosely by DFT, which in a few left the potential's cell as it was.", "The energies of the metals with a U, and of O₂, F₂ and Cl₂, each have a shift that is fitted to measured formation enthalpies.", "A label such as N1 counts that element's sites, in the structure's order.", "The formation energy is relative to Ni's fitted energy, N₂ molecules and O₂'s fitted energy.", "Its gap is called direct or indirect in the zone of the magnetic cell, which is twice as large as the crystal's primitive cell and folds its bands.", "In our tests on oxides of divalent Mn or Ni, the gap in r²SCAN with a U was mostly too narrow, by up to 1.8 eV.", "r²SCAN+U can choose the wrong magnetic order, or give one to a crystal that really has none."], "caution": "Some of these results are doubtful; see the notes after them.", "structure": {"cell": {"a": 11.505, "b": 4.616, "c": 8.733}, "sites": [["Ni", "4b", 0.2491, 0.2506, 0], ["N", "2a", 0, 0.2454, 0.0266], ["N", "2a", 0, 0.7136, 0.4758], ["N", "4b", 0.2165, 0.7253, 0.8206], ["O", "2a", 0, 0.095, 0.9122], ["O", "2a", 0, 0.5576, 0.5882], ["O", "4b", 0.0931, 0.3307, 0.0907], ["O", "4b", 0.0928, 0.8003, 0.412], ["O", "4b", 0.2093, 0.9004, 0.7132], ["O", "4b", 0.2121, 0.4587, 0.7967], ["O", "4b", 0.229, 0.8129, 0.9562]], "relaxed_in": "r²SCAN+U (U = 2.4 eV on Ni)", "before_relaxation": {"source": "a calculated one from the Open Quantum Materials Database", "space_group": "Pmn2_1", "cell": {"a": 10.726, "b": 4.73, "c": 7.905}, "sites": [["Ni", "4b", 0.25, 0.2406, 0], ["N", "2a", 0, 0.2617, 0.0703], ["N", "2a", 0, 0.7377, 0.4204], ["N", "4b", 0.19, 0.7279, 0.8324], ["O", "2a", 0, 0.117, 0.9401], ["O", "2a", 0, 0.5372, 0.5209], ["O", "4b", 0.1012, 0.3438, 0.14], ["O", "4b", 0.1006, 0.8485, 0.3647], ["O", "4b", 0.1736, 0.9058, 0.7157], ["O", "4b", 0.1845, 0.466, 0.7996], ["O", "4b", 0.2138, 0.8098, 0.981]]}}, "values": {"formation_energy_eV_per_atom": -0.571, "energy_above_hull_meV_per_atom": 26, "band_gap_eV": 3.23, "gap_is_direct": false, "least_direct_gap_eV": 3.3, "density_g_per_cm3": 2.62, "volume_Å3_per_atom": 12.88, "magnetic_order": "antiferromagnetic", "kind_of_order_is_decided_in_this_method": true, "net_moment_μB_per_formula_unit": 0.0, "dimensions_of_bonding": 3, "is_polar": true, "nearest_neighbours_Å": {"N–O": 1.22, "Ni–O": 1.99}, "neighbours": {"Ni": "6 O (5 at 1.99 to 2.07 and 1 at 2.63 Å) [2 more O at 2.95 to 3.02 Å]", "N1, N2 and N3": "3 O at 1.22 to 1.27 Å", "O1 and O2": "1 N at 1.22 Å", "O3, O4, O5 and O6": "1 N at 1.24 to 1.27 Å and 1 Ni at 1.99 to 2.06 Å (N–O–Ni 108 to 124°)", "O7": "1 N at 1.26 Å and 2 Ni at 2.07 and 2.63 Å"}, "shortest_distances_of_other_pairs_Å": {"Ni–N": 2.72}, "lowest_mixture_of_other_formulas": [{"formula": "N2O4", "space_group": "Im-3", "share_of_atoms": 0.667, "formation_energy_eV_per_atom": -0.275, "structure_is_from": "the Materials Project"}, {"formula": "Ni7O8", "space_group": "Fm-3m", "share_of_atoms": 0.238, "formation_energy_eV_per_atom": -1.166, "structure_is_from": "our own calculations"}, {"formula": "O2", "share_of_atoms": 0.095}], "energy_above_that_mixture_meV_per_atom": -110}, "measured": ["Measured on Ni(NO3)2 (phase not stated): formation enthalpy -99.2 kcal/mol (298 K).", "Measured on Ni(NO3)2 (phase not stated): formation enthalpy -428 kJ/mol.", "Measured on Ni(NO3)2 (phase not stated): formation enthalpy -430 kJ/mol (298 K).", "Measured on NiN2O6 (Pa-3): volume 10.85 Å³/atom (diffraction)."], "notes_on_the_results": {"notes": ["DFT reaches this structure both by itself and after a learned potential has taken the relaxation's first steps. No distortion of lower symmetry was looked for, except any that an order of spins or orbitals brings, so the crystal may be unstable against one.", "The crystal's relaxation moved far from the starting structure.", "Through its 6 O, Ni shares an edge with 1 N, and corners with 2 Ni (Ni–O–Ni 158°) and 4 N. Through their 3 O, N1 and N2 each share corners with 2 Ni. Through its 3 O, N3 shares an edge with 1 Ni, and corners with 2 Ni.", "The crystal lies 26 meV per atom above another structure of this formula, one from the Materials Project in space group Pa-3. That structure has a formation energy of −0.596 eV per atom and 11.3 Å³ per atom, and is listed with 36 atoms in its primitive cell. On its own mesh of k-points, that structure's gap is 3.8 eV in r²SCAN+U (a full calculation may find another magnetic order, and a gap that differs by about 1 eV). The Materials Project or the COD lists a sample in that space group.", "Occupations of the d shells' natural orbitals, out of 1 for each spin, with U = 2.4 eV on Ni: Ni, majority 1.00 × 3, 0.99 × 2 and minority 1.00, 0.99 × 2, 0.17, 0.10."]}, "run_times": {"relaxation_and_ground_state": ["The learned potential PET-OMat, first guess at the structure, which DFT may not use (36 atoms): 19 s on 4 vCPUs (AMD EPYC).", "r²SCAN+U single point, 31 runs (spin-polarised): from 8 s (36 atoms, 24 k-points, light settings) to 78 s (72 atoms, 48 k-points) on 16 vCPUs, summing to 13 min.", "r²SCAN+U single point (36 atoms, 24 k-points, light settings): 24 s on 4 vCPUs (AMD EPYC).", "r²SCAN+U relaxation, 8 runs (36 atoms): from 14 s (24 k-points, 2 steps) to 78 s (45 k-points, spin-polarised, 10 steps) on 16 vCPUs, summing to 5.2 min.", "r²SCAN+U single point with band energies, 3 runs (72 atoms, 48 k-points, spin-polarised): from 72 s (bands at 7 k-points) to 3.6 min (bands at 27 k-points) on 16 vCPUs, summing to 6.6 min.", "Together these used 6.7 vCPU-hours."]}}